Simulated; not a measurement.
{"material": "amorphous Ge₃₄Te₅₀S₁₆", "family": "selector and phase-change alloys", "design": {"base": "Te", "second": "Ge", "second_percent": 34, "third": "S", "third_percent": 16, "fourth": null, "fourth_percent": 0}, "nominal_atomic_percent": {"Ge": 34.0, "S": 16.0, "Te": 50.0}, "method": "One cell of this glass, which learned potentials quenched from the melt and DFT then relaxed. One cell's values scatter about the glass's. The melts were cooled under a load, which was chosen to bring six trial glasses near their measured densities. So fast a quench leaves more disorder than a real glass has, and the composition may really crystallise or unmix. VASP then calculated the cells in r²SCAN+rVV10 at one k-point, without spin. A cell counts as relaxed if no force is over 0.15 eV/Å. A learned potential proposes how the ions follow a strain or a field, and directions in which it slides are pinned. That can leave one cell's modulus a fifth too high. The moduli are Voigt's averages, an upper bound. Neighbours are counted within 0.4 Å of the sum of their covalent radii but not across four-membered rings, and their means are over the atoms. The mean bond length averages each kind of bond's median. The formation energy is from the elements' crystals and molecules, whose runs had their own cutoff and k-meshes, with no correction. The electrons' responses are plain r²SCAN's. The spectrum is of independent electrons on a finer mesh, with the empty bands raised by HSE06's shift. Tauc's line is fitted where α is 100,000 to 400,000 per cm. The index is at 1550 nm, from that spectrum alone. The index leaves out the defects' absorption, below the Tauc gap or under 0.25 eV in r²SCAN. A nearly gapless cell's index can be a fifth from the others'.", "check_against_measurements": {"summary": "Against measurements on chalcogenide films and glasses, this method's mean error, and its root-mean-square error in a change, were: density 3% low and 4% (32 cases, and 1 with no value); Young's modulus 14% low and 20% (32 cases); index 7% high and 11% (18 cases); dielectric constant κ 4% high and 24% (8 cases, and 2 with no value); Tauc gap 22% low and 29% (27 cases). Over amorphous materials of all sorts, they were 1% high and 2% for 50 bond lengths, and 1% high and 13% for 53 coordination numbers. Between like materials the Tauc gap did no better than predicting no change. There were too few cases to judge dielectric constant κ. No formation energy or thermal conductivity was compared.", "properties": {"density": {"bar": "met", "least_change_taken_as_resolved": "10%"}, "Young's modulus": {"bar": "missed, with an error in a change of 20%, against a bar of 13% and 44% for predicting no change", "least_change_taken_as_resolved": "22%"}, "refractive index": {"bar": "missed, with an error in a change of 11%, against a bar of 3.5% and 22% for predicting no change", "least_change_taken_as_resolved": "13%"}, "mean bond length": {"bar": "missed, with an error in a change of 2.7% among films, against a bar of 2% and 22% for predicting no change", "least_change_taken_as_resolved": "4%"}, "mean coordination number": {"bar": "missed, with an error in a change of 13% (15% among films), against a bar of 10% and 69% for predicting no change", "least_change_taken_as_resolved": "17%"}}, "failed": {"Tauc gap, between like materials": "an error in a change of 29%, against a bar of 9% and 24% for predicting no change"}}, "atoms_in_the_cell": {"Ge": 34, "S": 16, "Te": 50}, "density_g_per_cm3": 4.92, "youngs_modulus_gpa": 21.86, "mean_coordination": 2.68, "mean_bond_length_angstrom": 2.561, "formation_energy_ev_per_atom": -0.019, "static_dielectric_constant": 21.662, "refractive_index": 4.006, "tauc_gap_ev": 0.623, "bulk_modulus_gpa": 16.959, "shear_modulus_gpa": 8.505, "electronic_dielectric_constant": 13.253, "hse06_gap_between_levels_at_gamma_ev": 0.787, "failures": [], "structure_from_the_learned_potential": {"cubic_cell_side_angstrom": 14.667, "positions_angstrom": {"Ge": [[9.797, 12.579, 11.553], [2.873, 8.974, 3.974], [9.394, 10.23, 7.712], [5.533, 12.351, 2.322], [0.609, 4.032, 13.014], [0.689, 1.039, 10.634], [4.289, 0.424, 4.857], [5.868, 2.67, 6.858], [6.845, 7.799, 9.036], [1.124, 8.499, 9.698], [8.037, 2.594, 5.58], [14.148, 2.062, 14.095], [12.802, 12.423, 4.452], [12.985, 9.778, 2.224], [0.497, 3.84, 2.166], [8.925, 10.3, 0.377], [12.101, 11.789, 13.938], [3.387, 6.461, 7.151], [0.1, 10.7, 6.732], [9.554, 11.691, 4.32], [3.123, 0.968, 8.055], [6.416, 3.241, 2.551], [0.541, 7.624, 0.855], [11.647, 0.623, 12.126], [5.483, 1.24, 1.204], [13.685, 5.349, 11.46], [5.873, 8.992, 1.112], [10.184, 5.048, 4.227], [2.201, 4.344, 9.503], [12.707, 10.772, 10.348], [9.79, 6.204, 7.884], [7.646, 6.181, 0.21], [11.634, 1.492, 4.76], [2.764, 4.897, 14.09]], "S": [[0.124, 1.689, 1.535], [6.016, 6.812, 1.611], [8.095, 4.794, 5.006], [7.362, 10.191, 2.28], [1.9, 2.797, 11.343], [5.33, 1.074, 8.385], [10.458, 13.675, 13.447], [7.667, 1.531, 3.658], [14.027, 9.313, 0.086], [11.577, 10.568, 4.732], [2.192, 14.362, 9.667], [11.081, 11.17, 1.271], [4.452, 2.648, 5.117], [2.598, 14.485, 6.203], [9.006, 12.082, 6.581], [2.122, 2.889, 7.715]], "Te": [[5.771, 4.951, 8.139], [11.083, 3.112, 2.81], [0.976, 11.06, 9.24], [3.006, 4.367, 1.942], [8.308, 3.746, 0.569], [5.082, 11.538, 6.642], [11.641, 2.503, 14.049], [4.548, 7.259, 4.865], [7.361, 13.99, 0.96], [6.373, 9.452, 13.22], [14.617, 4.218, 4.677], [7.503, 1.091, 12.109], [10.511, 7.442, 3.24], [2.936, 11.206, 12.638], [10.531, 10.188, 12.264], [9.872, 7.612, 0.532], [14.659, 11.92, 2.764], [11.927, 9.57, 8.03], [7.199, 6.844, 12.412], [2.147, 13.385, 14.096], [6.392, 13.604, 5.255], [8.337, 4.405, 9.139], [11.123, 5.108, 11.811], [4.386, 8.704, 8.217], [5.373, 12.407, 14.138], [0.766, 7.323, 7.374], [11.006, 7.269, 9.927], [3.448, 8.068, 10.809], [7.777, 10.26, 9.735], [2.61, 11.33, 5.262], [11.722, 5.597, 6.242], [13.214, 1.901, 9.46], [14.185, 1.565, 5.388], [2.673, 7.473, 13.983], [0.591, 7.753, 3.513], [4.921, 4.077, 12.941], [14.138, 4.542, 8.976], [13.715, 5.437, 0.605], [9.718, 1.624, 10.605], [4.199, 1.443, 13.562], [11.055, 14.029, 3.341], [8.238, 8.011, 6.641], [13.664, 13.224, 6.741], [3.538, 10.035, 1.692], [3.496, 14.583, 2.454], [10.083, 1.649, 6.843], [7.301, 13.189, 11.009], [14.439, 14.338, 12.767], [14.065, 7.957, 11.572], [11.455, 13.105, 9.615]]}}, "structure_relaxed_by_dft": {"cubic_cell_side_angstrom": 14.674, "positions_angstrom": {"Ge": [[9.75, 12.6, 11.603], [2.947, 8.965, 3.939], [9.437, 10.163, 7.808], [5.596, 12.362, 2.315], [0.683, 3.991, 12.975], [0.697, 1.012, 10.573], [4.271, 0.315, 4.799], [5.85, 2.598, 6.815], [6.896, 7.762, 9.23], [1.069, 8.568, 9.759], [8.024, 2.564, 5.572], [14.176, 2.059, 14.094], [12.89, 12.525, 4.395], [13.096, 9.829, 2.199], [0.518, 3.884, 2.141], [8.951, 10.462, 0.429], [12.109, 11.799, 13.936], [3.335, 6.419, 7.087], [14.264, 10.694, 6.867], [9.677, 11.599, 4.346], [3.143, 0.908, 8.013], [6.402, 3.214, 2.57], [0.588, 7.676, 0.806], [11.703, 0.601, 12.062], [5.489, 1.211, 1.186], [13.743, 5.309, 11.488], [5.864, 9.11, 1.112], [10.1, 5.099, 4.272], [2.276, 4.317, 9.481], [12.716, 10.814, 10.512], [9.71, 6.018, 8.036], [7.629, 6.286, 0.216], [11.67, 1.547, 4.705], [2.825, 4.903, 14.014]], "S": [[0.019, 1.739, 1.584], [6.04, 6.937, 1.66], [8.0, 4.781, 5.034], [7.311, 10.312, 2.355], [1.962, 2.734, 11.299], [5.361, 0.97, 8.313], [10.471, 13.723, 13.456], [7.697, 1.508, 3.635], [14.183, 9.452, 0.058], [11.773, 10.619, 4.78], [2.227, 14.327, 9.645], [11.177, 11.226, 1.298], [4.459, 2.549, 5.041], [2.599, 14.398, 6.186], [8.982, 11.932, 6.57], [2.165, 2.849, 7.681]], "Te": [[5.598, 4.84, 8.143], [11.078, 3.224, 2.796], [0.833, 11.123, 9.265], [3.046, 4.272, 1.852], [8.352, 3.871, 0.633], [5.179, 11.418, 6.57], [11.649, 2.469, 14.029], [4.57, 7.166, 4.814], [7.389, 13.985, 0.894], [6.503, 9.605, 13.252], [14.637, 4.27, 4.651], [7.532, 1.21, 12.019], [10.316, 7.53, 3.328], [2.918, 11.298, 12.484], [10.435, 10.18, 12.326], [9.86, 7.72, 0.576], [0.066, 11.969, 2.709], [11.983, 9.505, 8.201], [7.005, 6.863, 12.448], [2.212, 13.427, 14.051], [6.412, 13.532, 5.178], [8.148, 4.178, 9.172], [11.16, 4.968, 11.917], [4.427, 8.609, 8.226], [5.354, 12.424, 14.079], [0.728, 7.347, 7.455], [10.684, 7.122, 10.18], [3.439, 8.152, 10.801], [7.703, 10.317, 9.756], [2.685, 11.199, 5.353], [11.634, 5.586, 6.312], [13.248, 1.946, 9.392], [14.239, 1.612, 5.328], [2.771, 7.495, 14.032], [0.656, 7.748, 3.468], [5.039, 4.095, 12.935], [14.172, 4.578, 8.939], [13.761, 5.467, 0.554], [9.776, 1.645, 10.499], [4.237, 1.453, 13.529], [11.046, 14.062, 3.306], [8.24, 7.896, 6.814], [13.604, 13.335, 6.747], [3.505, 10.117, 1.666], [3.456, 14.587, 2.382], [10.112, 1.679, 6.812], [7.3, 13.289, 10.953], [14.471, 14.33, 12.723], [14.061, 7.92, 11.64], [11.426, 13.101, 9.659]]}}, "run_times": ["melt and quench on a learned NEP in LAMMPS, and an anneal on PET-MAD-S 1.6, 6 runs (100 atoms): 845 to 1,096 s each on 4 vCPUs (AMD EPYC).", "r²SCAN+rVV10 relaxation in VASP, 6 runs (100 atoms): 589 to 1,373 s each on 16 vCPUs (AMD EPYC).", "r²SCAN response to a field in VASP, 4 runs (100 atoms): 1,687 to 5,122 s each on 16 vCPUs (AMD EPYC, Intel Xeon).", "r²SCAN+rVV10 force constants in VASP, 4 runs (100 atoms): 483 to 749 s each on 16 vCPUs (AMD EPYC, Intel Xeon).", "r²SCAN+rVV10 elastic constants in VASP, 6 runs (100 atoms): 677 to 1,583 s each on 16 vCPUs (AMD EPYC, Intel Xeon).", "HSE06 levels in VASP, 4 runs (100 atoms): 136 to 255 s each on 16 vCPUs (AMD EPYC).", "r²SCAN optical spectrum in VASP, 4 runs (100 atoms): 553 to 1,077 s each on 16 vCPUs (AMD EPYC)."]}